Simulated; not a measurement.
{"formula": "CuF2", "space_group": "P4_2/mnm", "property": "Bader charges", "method": {"name": "r²SCAN+U (U = 3 eV on Cu), with Bader's analysis of the density", "program": "our DFT code", "known_error": "In our tests on over 100 crystals, our DFT code's and VASP's mean charges of an element differed by 0.01 e in the median, and by about 0.3 e at most, in perchlorates, where our DFT code's match a calculation with all the electrons."}, "notes": ["A Bader charge is not an oxidation state: in a salt it's usually smaller, and in an alloy it also counts how the atoms share the space.", "Our own script averages the atoms' charges, and gives any maximum of the density on a bond between two like atoms of a non-metal or metalloid to those atoms.", "The remaining notes are on the crystal's structure and ground state.", "A measured crystal that otherwise matches it is reported with a distortion to a lower symmetry, which the calculated one lacks.", "In our tests on five chlorides and bromides, the gap in r²SCAN with a U was up to 1.5 eV too narrow. We have tested no fluoride, whose gap may be several eV too narrow.", "r²SCAN+U can choose the wrong magnetic order, or give one to a crystal that really has none."], "structure": {"cell": {"a": 4.515, "c": 3.29}, "sites": [["Cu", "2a", 0, 0, 0], ["F", "4f", 0.2943, 0.2943, 0]], "relaxed_in": "r²SCAN+U (U = 3 eV on Cu)", "starting_structure": "a calculated one from the Open Quantum Materials Database"}, "values": {"mean_charges_e": {"Cu": 1.47, "F": -0.74}, "mean_basin_volumes_Å3": {"Cu": 8.9, "F": 12.3}}, "ground_state": {"method": "r²SCAN+U", "program": "our DFT code", "energy_above_hull_meV_per_atom": 11, "magnetic_order": "antiferromagnetic"}, "notes_on_the_results": {"notes": ["The remaining notes are on the crystal's structure and ground state.", "The crystal lies 11 meV per atom above another structure of this formula, a measured one (COD 1533167) in space group P2_1/c."]}, "run_times": {"this_property": ["Our DFT code, r²SCAN+U single point with Bader charges (6 atoms, 512 k-points, spin-polarised): 23 s on 4 vCPUs (AMD EPYC)."]}}